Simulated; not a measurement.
{"formula": "Ti3Ni2Rh2", "space_group": "C2/m", "property": "relaxed structure and formation energy", "method": {"name": "r²SCAN", "program": "dft", "known_error": "On alloys and other crystals with few anions or none in our tests, it missed measured formation enthalpies by 0.05 eV per atom and volumes by 1.5% on average. Its competing phases and elements may have used any of our builds. Put on one zero, their energies agreed within 0.13 meV per atom in nine of ten, but about one magnetic run in fifty ended in another state."}, "notes": ["A learned potential took the relaxation's first steps, and DFT finished it. No distortion of lower symmetry was looked for, except any that an order of spins or orbitals brings, so the crystal may be unstable against one.", "The hull is built from a list of measured and predicted phases of these elements, in the same method. Most of those were relaxed by a learned potential and then loosely by DFT, which in a few left the potential's cell as it was.", "In our tests the cohesive energies of 22 transition metals missed by 0.4 eV per atom on average, and a compound carries its elements' errors in proportion.", "The states at the Fermi level are averaged over about 0.1 eV.", "A label such as Ti1 counts that element's sites, in the structure's order.", "The formation energy is relative to ω-Ti (lower in r²SCAN than its usual form), ferromagnetic fcc Ni and fcc Rh.", "Our list of phases has no other structure of this formula, so none was compared."], "values": {"formation_energy_eV_per_atom": -0.577, "energy_above_hull_meV_per_atom": 84, "cohesive_energy_eV_per_atom": 5.47, "band_gap_eV": 0.0, "states_at_fermi_level_per_eV_per_atom": 0.74, "unenhanced_sommerfeld_coefficient_mJ_per_K2_per_mol_of_atoms": 1.74, "density_g_per_cm3": 8.11, "volume_Å3_per_atom": 13.65, "magnetic_order": "none", "dimensions_of_bonding": 3, "is_polar": false, "nearest_neighbours_Å": {"Ti–Ni": 2.45, "Ti–Rh": 2.53}, "neighbours": {"Ti1": "6 Rh (4 at 2.53 and 2 at 2.79 Å), 2 Ni at 2.72 Å and 4 Ti at 2.93 Å [cuboctahedron]", "Ti2": "5 Ni (1 at 2.45, 2 at 2.59 and 2 at 2.71 Å), 4 Rh (2 at 2.60, 1 at 2.75 and 1 at 2.79 Å) and 3 Ti (1 at 2.67 and 2 at 2.93 Å) [cuboctahedron]", "Ni": "6 Ti at 2.45 to 2.72 Å, 3 Ni (1 at 2.52 and 2 at 2.68 Å) and 3 Rh (1 at 2.74 and 2 at 2.76 Å) [cuboctahedron]", "Rh": "7 Ti at 2.53 to 2.79 Å, 3 Ni (1 at 2.74 and 2 at 2.76 Å) and 2 Rh at 2.88 Å [cuboctahedron]"}, "lowest_mixture_of_other_formulas": [{"formula": "TiRh", "space_group": "Cmcm", "share_of_atoms": 0.476, "formation_energy_eV_per_atom": -0.814, "structure_is_by_analogy": true}, {"formula": "TiNi3", "space_group": "P6_3/mmc", "share_of_atoms": 0.381, "formation_energy_eV_per_atom": -0.465, "structure_is_from": "the Materials Project"}, {"formula": "Ti2Rh", "space_group": "I4/mmm", "share_of_atoms": 0.143, "formation_energy_eV_per_atom": -0.667, "structure_is_from": "the Materials Project"}], "energy_above_that_mixture_meV_per_atom": 84}, "structure": {"cell": {"a": 8.12, "b": 3.823, "c": 6.289, "beta": 101.82}, "sites": [["Ti", "2a", 0, 0, 0], ["Ti", "4i", 0.3998, 0, 0.3031], ["Ni", "4i", 0.1358, 0, 0.433], ["Rh", "4i", 0.3043, 0, 0.8579]], "relaxed_in": "r²SCAN", "before_relaxation": {"source": "a calculated one from the Alexandria database", "space_group": "C2/m", "cell": {"a": 8.189, "b": 3.871, "c": 6.315, "beta": 101.8}, "sites": [["Ti", "2a", 0, 0, 0], ["Ti", "4i", 0.4005, 0, 0.3018], ["Ni", "4i", 0.1353, 0, 0.4325], ["Rh", "4i", 0.3037, 0, 0.8574]]}}, "notes_on_the_results": {"notes": ["No lower state came from starting with parallel or opposed spins."]}, "run_times": {"relaxation_and_ground_state": ["The learned potential PET-OMat, first guess at the structure, which DFT may not use (7 atoms): 11 s on 4 vCPUs (AMD EPYC).", "r²SCAN single point, 7 runs (7 atoms): from 17 s (100 k-points, spin-polarised) to 59 s (384 k-points, spin-polarised, light settings) on 4 vCPUs (Intel Xeon), summing to 4.0 min.", "r²SCAN single point, 5 runs: from 11 s (7 atoms, 972 k-points) to 17 s (14 atoms, 192 k-points, spin-polarised, light settings) on 16 vCPUs, summing to 67 s.", "r²SCAN relaxation (7 atoms, 400 k-points, 6 steps): 23 s on 16 vCPUs (Intel Xeon).", "r²SCAN single point with band energies (7 atoms, 480 k-points, bands at 614 k-points): 14 s on 16 vCPUs (Intel Xeon).", "Together these used 44 vCPU-minutes."]}}